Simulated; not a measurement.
{"material": "amorphous Nd₀.₈B₀.₂O₁.₂₉N₀.₁₄ on Ge", "family": "amorphous insulators on silicon, germanium and other cubic channels", "design": {"channel": "Ge", "host": "Nd", "guest": "B", "share": 0.2, "nitrogen": 0.1}, "what": "one cell of amorphous Nd₀.₈B₀.₂O₁.₂₉N₀.₁₄", "formula": "Nd32B8N6O51", "method": "Quenched from the melt with the learned potential PET-MAD, which also gave the vibrations, and relaxed with its cell in r²SCAN (our DFT code). The gap with vibrations is from one snapshot, so its difference from the gap at rest is noisy. A gap is at Γ. It passes over one filled level for every 20 anions, and up to as many empty ones that are spread over fewer than ten atoms. The optical permittivity is from r²SCAN in VASP.", "check_against_measurements": {"summary": "This method failed its check, against internal photoemission from one group on 12 channels and photoemission from seven groups on silicon. Between channels, a change in the insulator's conduction edge over the channel's valence edge was 0.68 eV off (root mean square), where 0.5 was allowed and predicting no change gives 0.70. A change of insulator was 0.69 eV off for electrons, against 0.64, and 0.87 for holes, against 0.92. Without silica, both were about twice as far off as predicting no change. Against internal photoemission, the conduction edges of insulators other than silica lay 0.5 eV too low on silicon, on average, and 0.5 eV too high on germanium. Barriers for holes were 0.7 eV too high on average, and Al₂O₃'s and HfO₂'s on silicon 0.9 to 2.3 eV too high. Nine of the alloy channels weren't compared, SiGe among them. The channel's gap, which the barrier for electrons subtracts, is unchecked, as are the density, the permittivity and the bonds.", "properties": {}}, "known_limit": "Where our DFT code holds a lanthanide's 4f shell in the core, it uses pslibrary's PAW files with an added f projector. That projector was set by agreement with VASP, so a repeat in VASP isn't wholly independent.", "caveats": ["The learned potential treated Nd as La. DFT has Nd with its 4f shell in the core, so the edges leave out any 4f levels.", "By our own rule, a cell is partly crystallised if its cations' strongest Bragg peak is over half a perfect crystal's. Glassy ones have 0.15 to 0.4 of it, and some lie between.", "The hybrid's gaps of these glasses can miss those of real films by about 2 eV either way. Silica's is 9.9 eV against a measured 8.9 (Afanas'ev and Stesmans, 2000)."], "quench_ps": 14.4, "partly_crystallised": false, "density_g_cm3": 6.184, "optical_permittivity_zz": 4.139, "gap_ev": {"r2scan": 3.186, "hse06": 3.981, "dielectric_dependent_pbe0": 4.641, "dielectric_dependent_pbe0_with_vibrations": 4.521}, "cations": {"B": {"anions_around": 2.875, "median_bond_angstrom": 1.378}, "Nd": {"anions_around": 6.5, "median_bond_angstrom": 2.424}}, "largest_force_left_ev_angstrom": 0.038, "structure_from_learned_potential": {"lattice_angstrom": [[11.681, 0.0, 0.0], [0.0, 11.681, 0.0], [0.0, 0.0, 11.681]], "sites_fractional": [["B", 0.1537, 0.3083, 0.924], ["O", 0.0023, 0.6776, 0.4041], ["N", 0.0452, 0.6474, 0.9658], ["Nd", 0.4832, 0.6999, 0.8423], ["Nd", 0.9997, 0.0413, 0.7184], ["Nd", 0.8815, 0.2209, 0.4526], ["Nd", 0.3508, 0.5598, 0.2803], ["Nd", 0.5329, 0.7052, 0.4977], ["O", 0.5107, 0.6012, 0.6747], ["O", 0.328, 0.1024, 0.0446], ["O", 0.3005, 0.9535, 0.4964], ["Nd", 0.148, 0.9445, 0.1033], ["O", 0.5784, 0.5214, 0.3954], ["Nd", 0.2884, 0.5416, 0.637], ["O", 0.23, 0.8148, 0.2567], ["Nd", 0.8354, 0.8532, 0.9144], ["Nd", 0.1956, 0.7921, 0.8002], ["O", 0.3835, 0.3656, 0.638], ["B", 0.3665, 0.7572, 0.0575], ["Nd", 0.8414, 0.9835, 0.1954], ["O", 0.7107, 0.3028, 0.4273], ["O", 0.8608, 0.0619, 0.8695], ["Nd", 0.2193, 0.5432, 0.0041], ["O", 0.3864, 0.8521, 0.755], ["Nd", 0.08, 0.4818, 0.4074], ["B", 0.9808, 0.6085, 0.881], ["O", 0.2667, 0.3417, 0.9013], ["O", 0.7054, 0.1517, 0.1457], ["Nd", 0.6311, 0.7283, 0.127], ["B", 0.2294, 0.982, 0.5862], ["B", 0.9212, 0.3997, 0.2167], ["O", 0.3967, 0.642, 0.0756], ["Nd", 0.4045, 0.9009, 0.3058], ["O", 0.7667, 0.0604, 0.3761], ["B", 0.5942, 0.4707, 0.2876], ["Nd", 0.2674, 0.1124, 0.8519], ["O", 0.2443, 0.0834, 0.6444], ["Nd", 0.7639, 0.9246, 0.5271], ["O", 0.4492, 0.8397, 0.0739], ["N", 0.4706, 0.0665, 0.2002], ["Nd", 0.4739, 0.0209, 0.6246], ["O", 0.6018, 0.2271, 0.94], ["O", 0.2631, 0.7792, 0.0055], ["O", 0.502, 0.7262, 0.2952], ["O", 0.9283, 0.5144, 0.2402], ["Nd", 0.4623, 0.3387, 0.8331], ["Nd", 0.6679, 0.3492, 0.0782], ["O", 0.2656, 0.0676, 0.2326], ["O", 0.6682, 0.5251, 0.2139], ["N", 0.0902, 0.2376, 0.846], ["O", 0.3005, 0.6078, 0.8266], ["O", 0.9588, 0.0242, 0.5111], ["Nd", 0.793, 0.5939, 0.3731], ["O", 0.1451, 0.9089, 0.6214], ["Nd", 0.2707, 0.2504, 0.5075], ["Nd", 0.9354, 0.6826, 0.6158], ["O", 0.3211, 0.6442, 0.459], ["N", 0.7104, 0.9059, 0.0606], ["O", 0.5372, 0.3744, 0.2552], ["O", 0.1117, 0.3436, 0.0312], ["N", 0.2458, 0.3716, 0.3487], ["O", 0.1728, 0.5723, 0.2], ["O", 0.824, 0.3463, 0.8675], ["O", 0.4745, 0.1861, 0.4919], ["O", 0.6303, 0.3577, 0.7139], ["Nd", 0.6011, 0.1647, 0.324], ["O", 0.8647, 0.357, 0.1266], ["Nd", 0.1535, 0.2398, 0.2213], ["B", 0.3584, 0.0848, 0.1589], ["O", 0.0369, 0.9449, 0.3386], ["Nd", 0.7215, 0.1855, 0.7749], ["N", 0.9198, 0.5744, 0.7908], ["Nd", 0.7171, 0.5157, 0.8122], ["O", 0.087, 0.1384, 0.4043], ["O", 0.8957, 0.8634, 0.7035], ["O", 0.4526, 0.1381, 0.7875], ["Nd", 0.9859, 0.3797, 0.7123], ["O", 0.6819, 0.7027, 0.9044], ["O", 0.1335, 0.6745, 0.6333], ["Nd", 0.5666, 0.0429, 0.025], ["O", 0.9667, 0.8638, 0.0812], ["O", 0.1325, 0.9671, 0.8774], ["O", 0.8051, 0.7435, 0.2436], ["Nd", 0.9363, 0.2163, 0.9901], ["O", 0.9127, 0.4811, 0.5357], ["O", 0.018, 0.1027, 0.1311], ["B", 0.0323, 0.0325, 0.4156], ["O", 0.6709, 0.0318, 0.6561], ["O", 0.8939, 0.2145, 0.653], ["Nd", 0.005, 0.6957, 0.1829], ["O", 0.5532, 0.9004, 0.4759], ["O", 0.144, 0.3973, 0.5854], ["Nd", 0.5582, 0.3687, 0.5362], ["O", 0.9782, 0.3301, 0.2959], ["O", 0.5745, 0.4721, 0.9379], ["Nd", 0.1599, 0.7935, 0.4435], ["O", 0.741, 0.7166, 0.5243]]}, "structure_after_r2scan": {"lattice_angstrom": [[11.668, 0.043, 0.004], [0.043, 11.419, 0.132], [0.004, 0.132, 11.291]], "sites_fractional": [["B", 0.1607, 0.3214, 0.9277], ["O", 0.0085, 0.6829, 0.4083], ["N", 0.0301, 0.6519, 0.9677], ["Nd", 0.4846, 0.6853, 0.8543], ["Nd", 0.9966, 0.0354, 0.7123], ["Nd", 0.8777, 0.2142, 0.4446], ["Nd", 0.3513, 0.581, 0.2811], ["Nd", 0.5345, 0.6973, 0.5038], ["O", 0.5156, 0.5843, 0.6786], ["O", 0.2962, 0.1024, 0.0583], ["O", 0.3085, 0.9525, 0.5013], ["Nd", 0.1489, 0.9456, 0.1271], ["O", 0.5648, 0.5165, 0.3845], ["Nd", 0.2883, 0.5378, 0.6455], ["O", 0.2602, 0.8147, 0.2659], ["Nd", 0.8404, 0.8505, 0.9166], ["Nd", 0.2036, 0.7956, 0.7986], ["O", 0.381, 0.3554, 0.6401], ["B", 0.3631, 0.7617, 0.05], ["Nd", 0.836, 0.9956, 0.1877], ["O", 0.7132, 0.3165, 0.4143], ["O", 0.8686, 0.0629, 0.8731], ["Nd", 0.2048, 0.5518, 0.0153], ["O", 0.3914, 0.8394, 0.7459], ["Nd", 0.0833, 0.4838, 0.3972], ["B", 0.9732, 0.6055, 0.8788], ["O", 0.2759, 0.3472, 0.9109], ["O", 0.7142, 0.1587, 0.1381], ["Nd", 0.6333, 0.7306, 0.1288], ["B", 0.2322, 0.9846, 0.5868], ["B", 0.9244, 0.3968, 0.2178], ["O", 0.3871, 0.6424, 0.0766], ["Nd", 0.4175, 0.9141, 0.3259], ["O", 0.757, 0.0588, 0.3742], ["B", 0.59, 0.4654, 0.2738], ["Nd", 0.2562, 0.1188, 0.8569], ["O", 0.2481, 0.0855, 0.648], ["Nd", 0.7543, 0.9193, 0.5317], ["O", 0.4575, 0.8321, 0.0337], ["N", 0.4697, 0.0671, 0.1898], ["Nd", 0.471, 0.0144, 0.6386], ["O", 0.6037, 0.2249, 0.9335], ["O", 0.2542, 0.7907, 0.013], ["O", 0.507, 0.7348, 0.2937], ["O", 0.9225, 0.5125, 0.2465], ["Nd", 0.4659, 0.3342, 0.8324], ["Nd", 0.682, 0.3551, 0.0602], ["O", 0.2731, 0.0736, 0.2596], ["O", 0.668, 0.5233, 0.2035], ["N", 0.0947, 0.2562, 0.8453], ["O", 0.2963, 0.6066, 0.8357], ["O", 0.9498, 0.0138, 0.4985], ["Nd", 0.7829, 0.5704, 0.3814], ["O", 0.1431, 0.9126, 0.6159], ["Nd", 0.2724, 0.2506, 0.5039], ["Nd", 0.94, 0.6846, 0.611], ["O", 0.3284, 0.6463, 0.4713], ["N", 0.709, 0.9097, 0.0568], ["O", 0.5394, 0.3664, 0.2369], ["O", 0.1153, 0.3555, 0.0378], ["N", 0.2548, 0.3775, 0.3396], ["O", 0.1626, 0.5891, 0.215], ["O", 0.8125, 0.3483, 0.8779], ["O", 0.474, 0.179, 0.4854], ["O", 0.6325, 0.3504, 0.7027], ["Nd", 0.602, 0.1728, 0.3091], ["O", 0.8721, 0.3554, 0.1234], ["Nd", 0.1585, 0.2399, 0.2201], ["B", 0.3521, 0.0866, 0.1674], ["O", 0.0588, 0.9426, 0.3347], ["Nd", 0.7275, 0.1842, 0.7757], ["N", 0.9179, 0.566, 0.784], ["Nd", 0.7124, 0.5185, 0.7917], ["O", 0.0897, 0.1387, 0.4147], ["O", 0.8908, 0.8628, 0.7008], ["O", 0.4472, 0.1195, 0.8118], ["Nd", 0.9861, 0.3806, 0.7023], ["O", 0.6852, 0.6986, 0.9012], ["O", 0.1363, 0.6763, 0.6384], ["Nd", 0.5601, 0.0394, 0.0112], ["O", 0.9662, 0.8707, 0.0849], ["O", 0.1276, 0.9714, 0.8673], ["O", 0.7974, 0.7358, 0.2525], ["Nd", 0.9447, 0.2206, 0.9859], ["O", 0.9094, 0.4812, 0.5283], ["O", 0.0172, 0.1082, 0.1379], ["B", 0.0373, 0.0292, 0.4142], ["O", 0.6671, 0.0275, 0.6674], ["O", 0.895, 0.2124, 0.6471], ["Nd", 0.9854, 0.7003, 0.1927], ["O", 0.5542, 0.8936, 0.4899], ["O", 0.1457, 0.401, 0.583], ["Nd", 0.5499, 0.3606, 0.5282], ["O", 0.9862, 0.3265, 0.2987], ["O", 0.5702, 0.4785, 0.9262], ["Nd", 0.1711, 0.7897, 0.4476], ["O", 0.7393, 0.7029, 0.5324]]}, "run_times": ["r²SCAN and HSE06 on the channel's crystal in our DFT code (8 atoms): 44 s on 16 vCPUs (Intel Xeon).", "melt, quench and vibrations of the glass with PET-MAD, 6 runs (97 atoms): 2,103 to 2,164 s each on 4 vCPUs (AMD EPYC).", "r²SCAN relaxation of the glass in our DFT code, 6 runs (97 atoms): 288 to 795 s each on 16 vCPUs (AMD EPYC).", "levels of the glass in our DFT code, once with HSE06 and twice with dielectric-dependent PBE0, 6 runs (97 atoms): 206 to 403 s each on 16 vCPUs (AMD EPYC, Intel Xeon).", "melt and quench of the insulator on the channel with PET-MAD, 10 runs (225 atoms): 506 to 1,384 s each on 16 vCPUs (AMD EPYC, Intel Xeon).", "r²SCAN relaxation of the stack in our DFT code, 10 runs (225 atoms): 424 to 738 s each on 16 vCPUs (AMD EPYC)."]}